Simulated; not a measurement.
{"series": "Sharp joins with Ti-terminated TiN(111)", "what_changes": "the other conductor, and with it the match of the lattices", "about": "These values are gathered from the members' own records, and the series may have further members that aren't given here. A pair of members is compared in the methods that have both. The methods disagree on it if two put it in opposite orders, each by more than any stated margin, and it's otherwise too close to tell if one is within that margin. Signs are counted likewise. A percentage is null where the mean size is within the margin. Agreement between methods doesn't show that they're right.", "quantities": [{"quantity": "the specific resistance at 300 K, in fΩ m²", "methods_and_checks": [{"for": ["Cu(111)", "Al(111)", "Al-terminated CuAl2(110)", "Al3Sc(111)", "C54 TiSi2(001)", "Ir(111)", "Mo(110)", "MoSi2(110)", "NiSi(010)", "Rh(111)", "Ru(0001)", "RuAl(110)", "W(110)"], "about": "Landauer transmission at zero bias between perfect leads, by plane-wave DFT, with every method on one structure. The value is 1/G − (1/G₁ + 1/G₂)/2, where G₁ and G₂ are the ballistic conductances of the two leads alone. This method missed its lab check. On sharp joins of 27 pairs of elemental metals, the main method differed from the resistances measured in cold, mostly sputtered multilayers by a factor of 1.8 on average, with 16 too high, and several off by over threefold. A magnet counted by a quarter of the sum of its two spins' resistances. Without the 4 pairs that mix most in those samples the mean factor was 1.6. Where two pairs' measurements differ by over 75%, it ordered them rightly 83% of the time. Through a layer of h-BN it was many orders of magnitude under the one measurement, whose transferred sheet may not have been in clean contact. We found no usable measurement for a conducting liner, a residue or a compound's join."}, {"for": ["Co(0001)"], "about": "Landauer transmission at zero bias between perfect leads, by plane-wave DFT, with every method on one structure. The value is 1/G − (1/G₁ + 1/G₂)/2, where G₁ and G₂ are the ballistic conductances of the two leads alone. In a magnet each spin's resistance is found alone, and the two are combined in parallel. This method missed its lab check. On sharp joins of 27 pairs of elemental metals, the main method differed from the resistances measured in cold, mostly sputtered multilayers by a factor of 1.8 on average, with 16 too high, and several off by over threefold. A magnet counted by a quarter of the sum of its two spins' resistances. Without the 4 pairs that mix most in those samples the mean factor was 1.6. Where two pairs' measurements differ by over 75%, it ordered them rightly 83% of the time. Through a layer of h-BN it was many orders of magnitude under the one measurement, whose transferred sheet may not have been in clean contact. We found no usable measurement for a conducting liner, a residue or a compound's join."}], "members": [{"member": "Cu(111)", "note": "9:13 cells of TiN:Cu, with their closest rows of metal atoms 14° apart and strains of up to 0.8%. Other forms, in r²SCAN: 1.49 (0.01 J/m² higher).", "r²SCAN": 1.45, "PBEsol": 1.51, "LAK": 1.43}, {"member": "Al(111)", "note": "4:4 cells of TiN:Al, with their closest rows of metal atoms 0° apart and strains of up to 3.0%. Other forms, in r²SCAN: 2.4 (0.05 J/m² higher).", "r²SCAN": 2.51, "PBEsol": 2.78, "LAK": 2.35}, {"member": "Al-terminated CuAl2(110)", "note": "19:7 cells of TiN:CuAl2, with their closest rows of metal atoms 10° apart and strains of up to 1.4%. The given form has 18 atoms added to the upper CuAl2's perfect face. That takes diffusion, so a real interface needn't reach it. The upper CuAl2 is Al-terminated as cut and when bare, but here its first layer is 17 Al + 2 Cu. In r²SCAN, PBEsol and LAK: a crystal's potential in the slab strays from its bulk's by over 0.15 eV somewhere, so the slab may be too short. Other forms, in r²SCAN: 2.75 (0.01 J/m² higher).", "r²SCAN": 2.77, "PBEsol": 2.86, "LAK": 2.69}, {"member": "Al3Sc(111)", "note": "4:1 cells of TiN:Al3Sc, with their closest rows of metal atoms 0° apart and strains of up to 1.8%. Other forms, in r²SCAN: 3.15 (0.04 J/m² higher).", "r²SCAN": 3.35, "PBEsol": 3.88, "LAK": 3.02}, {"member": "C54 TiSi2(001)", "note": "7:3 cells of TiN:TiSi2, with their closest rows of metal or Si atoms 18° apart and strains of up to 2.3%.", "r²SCAN": 1.67, "PBEsol": 1.69, "LAK": 1.65}, {"member": "Co(0001)"}, {"member": "Ir(111)", "note": "13:16 cells of TiN:Ir, with their closest rows of metal atoms 14° apart and strains of up to 0.4%.", "r²SCAN": 0.855, "PBEsol": 0.828, "LAK": 0.877}, {"member": "Mo(110)", "note": "9:10 cells of TiN:Mo, with their closest rows of metal atoms 0° apart and strains of up to 0.7%.", "r²SCAN": 1.47, "PBEsol": 1.43, "LAK": 1.5}, {"member": "MoSi2(110)", "note": "7:3 cells of TiN:MoSi2, with their closest rows of metal or Si atoms 19° apart and strains of up to 0.6%. In r²SCAN, PBEsol and LAK: a crystal has few channels. ", "r²SCAN": 9.46, "PBEsol": 8.9, "LAK": 10.4}, {"member": "NiSi(010)", "note": "15:4 cells of TiN:NiSi, with their closest rows of metal or Si atoms 6° apart and strains of up to 3.0%. Other forms, in r²SCAN: 2.18 (0.03 J/m² higher).", "r²SCAN": 2.14, "PBEsol": 2.11, "LAK": 2.15}, {"member": "Rh(111)", "note": "7:9 cells of TiN:Rh, with their closest rows of metal atoms 19° apart and strains of up to 0.9%. Other forms, in r²SCAN: 0.815 (0.00 J/m² higher).", "r²SCAN": 0.815, "PBEsol": 0.788, "LAK": 0.839}, {"member": "Ru(0001)", "note": "7:9 cells of TiN:Ru, with their closest rows of metal atoms 19° apart and strains of up to 1.2%. Other forms, in r²SCAN: 1.03 (0.01 J/m² higher).", "r²SCAN": 0.965, "PBEsol": 0.966, "LAK": 0.959}, {"member": "RuAl(110)", "note": "10:6 cells of TiN:RuAl, with their closest rows of metal atoms 19° apart and strains of up to 1.2%.", "r²SCAN": 1.55, "PBEsol": 1.52, "LAK": 1.57}, {"member": "W(110)", "note": "9:10 cells of TiN:W, with their closest rows of metal atoms 0° apart and strains of up to 0.9%.", "r²SCAN": 1.77, "PBEsol": 1.69, "LAK": 1.9, "PBEsol+SOC": 1.89}]}, {"quantity": "the work of adhesion (the least, where several interfaces were parted), in J/m²", "methods_and_checks": ["Plane-wave DFT, at 0 K, with the other methods as single points. Works of adhesion missed our lab check, on 12 similar pairs, nearly all with Cu. Clean cells at 0 K differed from the measurements, most of which were made hot, by 99% of their size on average (10 too high)."], "members": [{"member": "Cu(111)", "note": "9:13 cells of TiN:Cu, with their closest rows of metal atoms 14° apart and strains of up to 0.8%.", "r²SCAN": 3.71, "PBEsol": 3.91, "RPBE": 3.04}, {"member": "Al(111)", "note": "4:4 cells of TiN:Al, with their closest rows of metal atoms 0° apart and strains of up to 3.0%.", "r²SCAN": 4.17, "PBEsol": 4.29, "RPBE": 3.65}, {"member": "Al-terminated CuAl2(110)", "note": "19:7 cells of TiN:CuAl2, with their closest rows of metal atoms 10° apart and strains of up to 1.4%. The given form has 18 atoms added to the upper CuAl2's perfect face. That takes diffusion, so a real interface needn't reach it. The upper CuAl2 is Al-terminated as cut and when bare, but here its first layer is 17 Al + 2 Cu.", "r²SCAN": 3.6, "PBEsol": 3.78, "RPBE": 3.08}, {"member": "Al3Sc(111)", "note": "4:1 cells of TiN:Al3Sc, with their closest rows of metal atoms 0° apart and strains of up to 1.8%.", "r²SCAN": 3.92, "PBEsol": 4.05, "RPBE": 3.41}, {"member": "C54 TiSi2(001)", "note": "7:3 cells of TiN:TiSi2, with their closest rows of metal or Si atoms 18° apart and strains of up to 2.3%.", "r²SCAN": 3.89, "PBEsol": 4.01, "RPBE": 3.36}, {"member": "Co(0001)"}, {"member": "Ir(111)", "note": "13:16 cells of TiN:Ir, with their closest rows of metal atoms 14° apart and strains of up to 0.4%.", "r²SCAN": 5.87, "PBEsol": 5.96, "RPBE": 5.04}, {"member": "Mo(110)", "note": "9:10 cells of TiN:Mo, with their closest rows of metal atoms 0° apart and strains of up to 0.7%.", "r²SCAN": 5.09, "PBEsol": 5.27, "RPBE": 4.46}, {"member": "MoSi2(110)", "note": "7:3 cells of TiN:MoSi2, with their closest rows of metal or Si atoms 19° apart and strains of up to 0.6%.", "r²SCAN": 4.35, "PBEsol": 4.57, "RPBE": 3.82}, {"member": "NiSi(010)", "note": "15:4 cells of TiN:NiSi, with their closest rows of metal or Si atoms 6° apart and strains of up to 3.0%.", "r²SCAN": 4.16, "PBEsol": 4.41, "RPBE": 3.58}, {"member": "Rh(111)", "note": "7:9 cells of TiN:Rh, with their closest rows of metal atoms 19° apart and strains of up to 0.9%.", "r²SCAN": 5.55, "PBEsol": 5.68, "RPBE": 4.73}, {"member": "Ru(0001)", "note": "7:9 cells of TiN:Ru, with their closest rows of metal atoms 19° apart and strains of up to 1.2%.", "r²SCAN": 5.18, "PBEsol": 5.33, "RPBE": 4.44}, {"member": "RuAl(110)", "note": "10:6 cells of TiN:RuAl, with their closest rows of metal atoms 19° apart and strains of up to 1.2%.", "r²SCAN": 4.73, "PBEsol": 4.87, "RPBE": 4.08}, {"member": "W(110)", "note": "9:10 cells of TiN:W, with their closest rows of metal atoms 0° apart and strains of up to 0.9%.", "r²SCAN": 5.51, "PBEsol": 5.62, "RPBE": 4.84}]}]}